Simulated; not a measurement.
{"formula": "Rb2KScH6", "space_group": "Fm-3m", "property": "relaxed structure and formation energy", "method": {"name": "r²SCAN", "program": "dft", "known_error": "On compounds other than oxides and halides in our tests, it missed measured formation enthalpies by 0.06 eV per atom and volumes by 1.6% on average. Its competing phases and elements may have used any of our builds. Put on one zero, their energies agreed within 0.13 meV per atom in nine of ten, but about one magnetic run in fifty ended in another state."}, "notes": ["A learned potential took the relaxation's first steps, and DFT finished it. No distortion of lower symmetry was looked for, except any that an order of spins or orbitals brings, so the crystal may be unstable against one.", "The hull is built from a list of measured and predicted phases of these elements, in the same method. Most of those were relaxed by a learned potential and then loosely by DFT, which in a few left the potential's cell as it was.", "In our tests the cohesive energies of 22 transition metals missed by 0.4 eV per atom on average, and a compound carries its elements' errors in proportion.", "The formation energy leaves out zero-point energy, which matters with so much hydrogen.", "The formation energy is relative to bcc Rb, bcc K, hcp Sc (ferromagnetic in r²SCAN, unlike the real metal; the moments lower that metal by about 40 meV per Sc atom) and H₂ molecules.", "Our list of phases has no other structure of this formula, so none was compared.", "The gap in r²SCAN is typically 20 to 30% too narrow, by our tests."], "values": {"formation_energy_eV_per_atom": -0.38, "energy_above_hull_meV_per_atom": 22, "cohesive_energy_eV_per_atom": 2.42, "band_gap_eV": 3.44, "gap_is_direct": true, "least_direct_gap_eV": 3.44, "density_g_per_cm3": 2.28, "volume_Å3_per_atom": 18.97, "magnetic_order": "none", "dimensions_of_bonding": 3, "is_polar": false, "nearest_neighbours_Å": {"Sc–H": 1.99, "K–H": 2.57, "Rb–H": 3.24}, "neighbours": {"Rb": "12 H at 3.24 Å [RbH₁₂ cuboctahedron]", "K": "6 H at 2.57 Å [KH₆ octahedron]", "Sc": "6 H at 1.99 Å [ScH₆ octahedron]", "H": "1 Sc at 1.99 Å, 1 K at 2.57 Å and 4 Rb at 3.24 Å"}, "shortest_distances_of_other_pairs_Å": {"Rb–K": 3.95, "Rb–Sc": 3.95}, "lowest_mixture_of_other_formulas": [{"formula": "RbH", "space_group": "Fm-3m", "share_of_atoms": 0.4, "formation_energy_eV_per_atom": -0.257, "structure_is_from": "the Materials Project"}, {"formula": "ScH3", "space_group": "P6_3cm", "share_of_atoms": 0.4, "formation_energy_eV_per_atom": -0.602, "structure_is_by_analogy": true}, {"formula": "KH", "space_group": "Fm-3m", "share_of_atoms": 0.2, "formation_energy_eV_per_atom": -0.292, "structure_is_from": "the Materials Project"}], "energy_above_that_mixture_meV_per_atom": 22}, "structure": {"cell": {"a": 9.121}, "sites": [["Rb", "8c", 0.25, 0.25, 0.25], ["K", "4a", 0, 0, 0], ["Sc", "4b", 0.5, 0.5, 0.5], ["H", "24e", 0.2821, 0, 0]], "relaxed_in": "r²SCAN", "before_relaxation": {"source": "a calculated one from the Open Quantum Materials Database", "space_group": "Fm-3m", "cell": {"a": 9.008}, "sites": [["Rb", "8c", 0.25, 0.25, 0.25], ["K", "4a", 0, 0, 0], ["Sc", "4b", 0.5, 0.5, 0.5], ["H", "24e", 0.2798, 0, 0]]}}, "notes_on_the_results": {"notes": ["No moments survive from a start with parallel spins.", "The band gap is direct, at X."]}, "run_times": {"relaxation_and_ground_state": ["The learned potential PET-MAD, first guess at the structure, which DFT may not use (10 atoms): 10 s on 4 vCPUs (Intel Xeon).", "r²SCAN single point, 2 runs (10 atoms): 7 s (4×4×4 k-mesh, spin-polarised) and 8 s (6×6×6 k-mesh) on 4 vCPUs (Intel Xeon).", "r²SCAN relaxation (10 atoms, 4×4×4 k-mesh, 5 steps): 6 s on 4 vCPUs (Intel Xeon).", "r²SCAN single point with band energies, 3 runs (10 atoms, 4×4×4 k-mesh): from 3 s (bands at 6 k-points) to 10 s (bands at 32 k-points) on 4 vCPUs (Intel Xeon), summing to 18 s.", "Together these used 3.3 vCPU-minutes."]}}